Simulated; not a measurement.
{"formula": "Sr4SiP4", "space_group": "P-43n", "property": "Bader charges", "method": {"name": "r²SCAN+rVV10, with Bader's analysis of the density", "program": "our DFT code", "known_error": "In our tests on over 100 crystals, our DFT code's and VASP's mean charges of an element differed by 0.01 e in the median, and by about 0.3 e at most, in perchlorates, where our DFT code's match a calculation with all the electrons."}, "notes": ["Sites are numbered by element in the order of the structure's list, and are given only where an element's atoms differ by 0.05 e or more.", "A Bader charge is not an oxidation state: in a salt it's usually smaller, and in an alloy it also counts how the atoms share the space.", "Our own script averages the atoms' charges, and gives any maximum of the density on a bond between two like atoms of a non-metal or metalloid to those atoms.", "The remaining notes are on the crystal's structure and ground state.", "The gap in r²SCAN+rVV10 is typically 20 to 30% too narrow, by our tests."], "values": {"mean_charges_e": {"Sr": 1.44, "Si": 1.79, "P": -1.88}, "charges_of_unlike_sites_e": {"Si1": 1.83, "Si2": 1.77}, "mean_basin_volumes_Å3": {"Sr": 20.0, "Si": 9.0, "P": 37.4}}, "structure": {"cell": {"a": 12.406}, "sites": [["Sr", "8e", 0.146, 0.146, 0.146], ["Sr", "24i", 0.0945, 0.3543, 0.8669], ["Si", "2a", 0, 0, 0], ["Si", "6c", 0.25, 0.5, 0], ["P", "8e", 0.3942, 0.3942, 0.3942], ["P", "24i", 0.1041, 0.3499, 0.6142]], "relaxed_in": "r²SCAN+rVV10", "starting_structure": "a calculated one from the Materials Project"}, "ground_state": {"method": "r²SCAN+rVV10", "program": "our DFT code", "energy_above_hull_meV_per_atom": 0, "magnetic_order": "none"}, "run_times": {"this_property": ["Our DFT code, r²SCAN+rVV10 single point with Bader charges (72 atoms, 3×3×3 k-mesh): 80 s on 16 vCPUs (Intel Xeon)."]}}